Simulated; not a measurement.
{"formula": "AgB2O4", "space_group": "I-42d", "property": "refractive index and optical absorption", "method": {"name": "r²SCAN by independent particles, moved to HSE06's gap, without excitons, local fields, phonons or spin–orbit coupling", "program": "dft", "known_error": "We have no test on magnets, and in our tests on 54 other crystals with direct gaps over 1.2 eV, it missed the refractive index measured below the gap by 3% on average."}, "notes": ["The onsets share the error of HSE06's gap. We have no test on such magnets, and in our tests on 44 magnetic insulators of 3d metals HSE06 missed the measured gap by 0.7 eV on average.", "Coordinates of k are in the reciprocal axes of the conventional cell.", "The remaining notes are on the crystal's structure and ground state.", "r²SCAN can choose the wrong magnetic order, or give one to a crystal that really has none."], "caution": "Some of these results are doubtful; see the notes after them.", "values": {"refractive_index_at_long_wavelengths": 2.07, "electronic_permittivity": 4.27, "refractive_index_at_589_nm": 2.62, "refractive_index_at_589_nm_by_polarisation": {"across c": 2.81, "along c": 2.2}, "birefringence_at_long_wavelengths": 0.151, "birefringence_at_589_nm": 0.615, "abbe_number": null, "onset_of_direct_absorption_at_1_per_μm_eV": 2.08, "onset_above_band_gap_eV": 0.07, "onset_of_direct_absorption_at_10_per_μm_eV": 2.29, "direct_absorption_at_589_nm_per_μm": 1.6, "efficiency_of_an_ideal_solar_cell_0.5_μm_thick_by_direct_absorption_percent": 20.5}, "structure": {"cell": {"a": 11.909, "c": 5.828}, "sites": [["Ag", "4a", 0, 0, 0], ["Ag", "8d", 0.4194, 0.25, 0.125], ["B", "8d", 0.9997, 0.25, 0.125], ["B", "16e", 0.1492, 0.6851, 0.4451], ["O", "8d", 0.2448, 0.25, 0.125], ["O", "8d", 0.5944, 0.25, 0.125], ["O", "16e", 0.0694, 0.6685, 0.2531], ["O", "16e", 0.0724, 0.1821, 0.2794]], "relaxed_in": "r²SCAN", "starting_structure": "a guess, made by putting other elements into another crystal's structure, and relaxing or resizing it with learned potentials"}, "ground_state": {"method": "r²SCAN", "program": "dft", "energy_above_hull_meV_per_atom": 0, "magnetic_order": "ferrimagnetic", "kind_of_order_is_decided_in_this_method": false}, "notes_on_the_results": {"notes": ["Every transition is moved up by 1.38 eV, which makes the least direct gap 2.02 eV, as in HSE06. That is also its band gap.", "The transition across r²SCAN's least direct gap, at a point near k = (1, 0, 0.16), is forbidden or nearly so: its Kane energy 2|p|²/m is under 0.01 eV. The first transition at that point whose mean Kane energy is 1 eV or more lies 2.94 eV higher.", "The polarisations' onsets lie close together: their spread, from where one reaches 1 per μm to where all do, is 0.06 eV.", "Up to 9 eV, the mean ε₂, smoothed by 0.1 eV, has peaks of 5.0 at 2.4 eV, 3.2 at 4.1 eV and 2.6 at 5.2 eV.", "Light of 589 nm lies above the direct gap, so the index there is the real part of a complex one, which we haven't tested and which can change fast with the wavelength. The mean index doesn't rise from 656 nm to 486, where it is 2.33 and 1.33, so it has no Abbe number.", "Sunlight (AM1.5G) offers 14.2 mA/cm² above the band gap of 2.02 eV, of which a film 500 nm thick on a mirror, with no reflection at its front, absorbs 13.0. With only the radiative loss of a perfect absorber with that gap, a film's efficiency would be 20.5%. That is as uncertain as the absorption near the edge.", "The shift exceeds the gap that it corrects, so the strength of the absorption near the edge is uncertain. Where that absorption is strong, the index is uncertain too, even at long wavelengths. In a magnet one shift for all transitions is crude, and those within an ion's own shell, which colour many such crystals, are missing.", "The remaining notes are on the crystal's structure and ground state.", "The magnetic order is undecided, since the lowest states are too close to rank with confidence.", "Without a U, the gap in r²SCAN of a compound with moments on an open d shell can be several times too narrow."]}, "run_times": {"this_property": ["HSE06 single point with band energies (42 atoms, 24 k-points, bands at 5 k-points, spin-polarised): 2.1 min on 16 vCPUs (AMD EPYC).", "r²SCAN single point with independent-particle optics (42 atoms, 160 k-points, 80-point k-mesh for the optics, 250 bands, k·p interpolation between the k-points, spin-polarised): 1.8 min on 16 vCPUs (AMD EPYC).", "r²SCAN single point with independent-particle optics (42 atoms, 160 k-points, 1 k-point for the optics, 51 empty bands, spin-polarised): 2.0 min on 16 vCPUs (AMD EPYC).", "Together these used 94 vCPU-minutes."]}}